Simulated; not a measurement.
{"title": "A matched pair for the selective deposition of Ru: Ru(tmm)(CO)₃, with OctPO₃H₂ as the inhibitor, on TiN(100) and on SiO₂", "precursor": "Ru(tmm)(CO)₃ [tricarbonyl(trimethylenemethane)ruthenium]", "inhibitor": "OctPO₃H₂ [octylphosphonic acid]", "co-reactant": "H₂ [hydrogen]", "series": ["Selective deposition: each precursor, after OctPO₃H₂ [octylphosphonic acid], on two surfaces. The first is bare TiN(100), and the second is amorphous SiO₂ with 4.1 OH per nm²", "Selective deposition: Ru(tmm)(CO)₃ [tricarbonyl(trimethylenemethane)ruthenium], after each inhibitor, on two surfaces. The first is bare TiN(100), and the second is amorphous SiO₂ with 4.1 OH per nm²"], "method": "Plane-wave PAW DFT, on periodic slabs. Learned potentials quenched any glass and proposed the poses and paths, and r²SCAN+rVV10 refined the lowest, so it gives the structures, bond lengths and charges. The other functionals' energies are single points on those structures, with hybrids only where the slab has a gap. A lower pose or path may exist, and only a few sorts of first reaction were searched. On a layer those were up to three sorts at what is left of the surface, and one attack on the inhibitor.", "known_errors": "Such calculations failed our test of whether they predict a measured selectivity. A kinetic rule, which we fixed beforehand, turned their energies into a call of growth on one surface, on the other, or with no selectivity. It was right for 22 of 50 published cases (44%), where always saying “no selectivity” is right for 25. Of the 25 selective cases it got 6 and had 3 backwards, and it called 9 of the other 25 selective. Where all the functionals agreed it was right for 19 of 38. On 24 further cases it got 11, as does that same guess. This tests the slabs, the energies and that rule together, and says nothing of any one energy's accuracy. The simpler comparisons of rates that are given here weren't tested themselves, and neither they nor the methods' agreement should be read as a forecast of whether or where a film grows. Each surface is one small, ideal patch, which is taken to stay as it is. A rate is that of the most reactive site that was found, however scarce, so a face with few such sites can seem as reactive as one with many. Steps, grain boundaries, dirt, later reactions, the precursor's decomposition in the gas and the growth of nuclei are left out, so a ratio of first steps' rates isn't a film's selectivity. This method's transition states missed our check against measurements: r²SCAN+rVV10 put 18 of 19, mostly of small molecules on silicon and metals, lower against the gas than experiments do, and was off by 0.38 eV on average (76% of their mean size, or 3.7 decades in a rate at 250 °C), and rev-vdW-DF2 by 0.30 eV (59%). A second check judged r²SCAN+rVV10's mean errors by pass marks that we fixed beforehand. Its measurements are mostly of small molecules, and its desorptions mostly of weakly bound ones, near 200 K. The 55 free-energy barriers to desorption from metals were 22% off, mostly too high, which passes, but is no better than guessing one value for all (rev-vdW-DF2 was 30% off, mostly too low, and misses). Without Au and Ag r²SCAN+rVV10's error is 32%, which would miss. The 31 on bare oxides and graphite were 18% off, which passes (rev-vdW-DF2 was 29% off, and misses). The 20 prefactors of desorption were 1.5 decades off, mostly too high, which only just passes, but is no better than guessing one value for all. The 16 free-energy barriers to a first reaction on metals were 26% off, mostly too low, which misses (rev-vdW-DF2 was 26% off, mostly too low, and misses). The 14 free-energy barriers to a layer's decomposition on metals were 51% off, mostly too high, which misses, and is no better than guessing one value for all (rev-vdW-DF2 was 50% off, and misses). The worst was four times too high, in a perfect layer that left its fragments no free site, and 3 more layers gave no value. The 10 chances that a precursor reacts at a collision were 4.2 decades off, too high in 8, which misses, and is no better than guessing one value for all (rev-vdW-DF2 was 4.0 decades off, too high in 8, and misses). About half of those references are our estimates from the dose that saturates a face, whereas the calculation is for its best site. The 12 chances that H₂ or CH₄ reacts at a collision with a metal were 1.6 decades off, too high in 12, which passes (rev-vdW-DF2 was 1.0 decades off, too high in 10, and passes). The 43 full layers' densities were 27% off, which misses. On metals the outcome was right for 42 of 43 molecules that react on heating, and 18 of 27 that leave whole, which misses. Another 5 of its slowest cases hadn't ended. No rate was checked for a precursor of Mo, Ru or Hf, on a native oxide, or for any precursor on a layer. The SiO₂ slab isn't in its lowest form. The values here count from the slab as it was prepared, unless they say otherwise.", "definitions": "Energies are electronic ones, in eV, with no zero-point term. A binding energy, a top and a reaction energy count from the surface and the molecule apart, and are negative where they lie lower. A reaction's top is its highest saddle, or what stands in for one, and its products may lie higher still. Its barrier is that top above the whole molecule's bound state, as it's given. No barrier was searched between that state and the gas or a path's start, so the desorption barrier is taken as the binding's size. A reaction's values are those of the site where its path was followed, and its product may lie lower at another. A table of the fastest reaction's rates takes each method's own fastest at each temperature. But on a layer each reaction's way in from the gas was followed too, and gives the top where it's the harder step. A layer's loss counts from the intact layer, with any co-reactant apart. It's that of one of the better-held molecules, so a weaker one may go sooner, and the last ones later. A method that has no value for it is given r²SCAN+rVV10's in the fates. Those and the uptakes are a freshly dosed layer's, before any co-reactant. A star marks what is bound to the surface, and ·H a molecule or ligand that has taken up a hydrogen.", "rates": {"about": "Rates are by transition-state theory, from each named method's energies on r²SCAN+rVV10's structures, with a value for each temperature. The spread is the range of the methods' logarithms. rev-vdW-DF2 and optB88-vdW are close kin, so their agreement shows little. Gases are ideal, with their translation, rigid rotation, symmetry number and spin. Calculated vibrations are r²SCAN+rVV10's harmonic ones, of the whole molecule and of the surface's light atoms that it engages. A small imaginary one counts as real, and any under 50 cm⁻¹ is raised to that. Estimated vibrations come from a rule of ours, which turns a gas's rigid motions into soft vibrations and is fitted to calculated ones, so their prefactors are only typical ones. On 919 calculated states, most of them outside that fit, it misses the free energy's thermal part by 12% on average (about 13-fold in a rate at 280 °C), and by far more with bulky ligands, so it's shifted to match a like calculated state where there is one. For a bulky precursor that is bonded or reacting on an insulator's layer, that shift instead comes from fits of ours to how tightly its structure is held, made on about 4,000 calculated states. With each face left out in turn, they miss those states' thermal part by 5% on average (about threefold in a rate at 250 °C). They're less sure in the most crowded states, and at a top that is no saddle. On a conductor's layer the same fits are used, and are less sure, since they were made on insulators. They're corrected there by half of their mean miss on the clean face, for that precursor or else for others. Every site is taken to cover 0.2 nm², to match the calculated one, to ignore its neighbours and to trap each molecule that strikes it while it's empty. Desorption follows from that by detailed balance. “At once” marks a constant over kT/h, about 10¹³ s⁻¹, where this theory fails and no spread is given. A reaction's rate is how fast an unreacted site is converted for good, if that were its only reaction. A product can fall back until its by-product leaves, or until a further step uses it up, which is assumed to take a second. Only the time that a site spends unreacted is counted, so a rate can exceed that step's. A reaction with no barrier, whose product lies below the bound molecule, is taken straight from the gas, with no wait as that molecule, so its rate is an upper limit. A layer's group that leaves as a molecule counts as lost only once it's in the gas. An H atom that splits off an arriving molecule on a metal is assumed not to return. The rate includes the wait for a molecule, so it can't exceed the collisions, and methods that all reach that limit may still differ on the barrier. Tunnelling, other conformers and a weakly bound molecule's free gliding are left out, so the spread isn't the whole error. These are single steps on an ideal face, and not rates of growth.", "celsius": [150, 250, 350], "pressures_Pa": {"precursor": 10, "inhibitor": 100, "co-reactant": 100}}, "surfaces": {"TiN(100)": {"is": "bare TiN(100)", "work_function_eV": {"r²SCAN+rVV10": 2.79}}, "SiO₂": {"is": "amorphous SiO₂ with 4.1 OH per nm²", "note": "This is one patch of 1.5 nm² of one glass, whose sites differ from each other and from other patches'. It has strained small rings, and hollows about 5 Å deep.", "its_form_here": "These are the values of another form of the surface, 0.02 eV below the prepared one in r²SCAN+rVV10, to which it relaxed once a molecule was taken off.", "slab's_band_edges_from_the_vacuum_eV": {"r²SCAN+rVV10": {"highest_filled": -7.92, "lowest_empty": -1.73}, "HSE06-D3(BJ)": {"highest_filled": -8.86, "lowest_empty": -1.55}}}}, "precursor_on_the_clean_surfaces": {"TiN(100)": {"cell": "1.16 nm², 104 atoms before the gas, 3×3 k-points and 540 eV", "whole_molecule": {"held_by": "2 bonds between its C and the face's Ti and 3 bonds between its O and the face's Ti", "shortest_distances_Å": {"its C to the face's Ti": 2.13, "its O to the face's Ti": 2.13}, "its_most_stretched_bond": "C–O, by 8%", "bader_charge_of_the_bound_molecule_e": -1.15, "binding_energy_eV": {"r²SCAN+rVV10": -1.53, "rev-vdW-DF2": -1.04, "optB88-vdW": -1.26, "spread": "0.49 eV (32%)"}, "vibrations": "calculated", "desorption": {"log10_prefactor_per_second_at_250_C": 19.3, "log10_rate_constant_per_second": {"r²SCAN+rVV10": [1.7, 5.1, 7.4], "rev-vdW-DF2": [7.6, 9.9, 11.4], "optB88-vdW": [5.0, 7.8, 9.6], "spread": [5.9, 4.0]}}}, "fastest_reaction_by_r²SCAN+rVV10_at_250_C": {"equation": "Ru(tmm)(CO)₃ → Ru(tmm)(CO)₂* + CO*", "doubts": ["Some of these results are doubtful; see the notes after them."], "sort": "scission of its Ru–CO bond", "lengths_at_its_top_Å": {"Ru–C, parting": 2.74}, "bader_charge_of_the_gas's_atoms_at_its_end_e": -1.15, "reaction_energy_eV": {"r²SCAN+rVV10": -1.75, "rev-vdW-DF2": -1.32, "optB88-vdW": -1.57, "spread": "0.43 eV (25%)"}, "vibrations": "calculated", "log10_prefactor_per_second_at_250_C": 13.1, "notes_on_the_results": {"doubts": ["By r²SCAN+rVV10 at 250 °C its product mostly falls back, so its rate rests on the assumed further step, and would be higher if that is quicker, as when its parts move apart on the metal or one of them desorbs.", "Its reaction energy is that of a lower form of the product, to which no way was calculated."]}}, "other_reactions": [{"equation": "Ru(tmm)(CO)₃ → RuC₇H₆O₃*, with new covalent bonds", "r²SCAN+rVV10": {"reaction_energy_eV": -1.32}, "notes_on_the_results": {"doubts": ["At 250 °C its product mostly falls back."]}}, {"equation": "Ru(tmm)(CO)₃ → C₇H₅O₃Ru* + H*, by C–H scission, with the H going to the face's N", "r²SCAN+rVV10": {"reaction_energy_eV": 0.11}, "notes_on_the_results": {"doubts": ["At 250 °C its product mostly falls back."]}}]}, "SiO₂": {"whole_molecule": {"held_by": "1 hydrogen bond between its O and the face's H", "shortest_distances_Å": {"its O to the face's H": 2.04}, "bader_charge_of_the_bound_molecule_e": 0.04, "binding_energy_eV": {"r²SCAN+rVV10": -0.86, "rev-vdW-DF2": -0.73, "optB88-vdW": -1.06, "HSE06-D3(BJ)": -0.93, "ωB97M-V": -0.89, "spread": "0.33 eV (38%)"}, "vibrations": "calculated", "desorption": {"log10_prefactor_per_second_at_250_C": 17.6, "log10_rate_constant_per_second": {"r²SCAN+rVV10": [8.8, 10.5, 11.6], "rev-vdW-DF2": [10.3, 11.7, 12.7], "optB88-vdW": [6.3, 8.5, 9.9], "HSE06-D3(BJ)": [7.9, 9.8, 11.0], "ωB97M-V": [8.4, 10.2, 11.4], "spread": [4.0, 2.8]}}}, "fastest_reaction_by_r²SCAN+rVV10_at_250_C": {"equation": "O–H* + Ru(tmm)(CO)₃ → O–Ru(CO)₃(tmm·H)*", "doubts": ["Some of these results are doubtful; see the notes after them."], "sort": "addition of the face's O–H to its tmm ligand and its Ru", "lengths_at_its_top_Å": {"O–H, parting": 1.51, "H–C, forming": 1.3, "Ru–O, forming": 3.41}, "bader_charge_of_the_gas's_atoms_at_its_end_e": 0.73, "reaction_energy_eV": {"r²SCAN+rVV10": -1.23, "rev-vdW-DF2": -1.05, "optB88-vdW": -1.39, "HSE06-D3(BJ)": -1.19, "ωB97M-V": -1.33, "spread": "0.34 eV (28%)"}, "vibrations": "calculated", "log10_prefactor_per_second_at_250_C": 12.0, "notes_on_the_results": {"doubts": ["By r²SCAN+rVV10 at 250 °C its product mostly falls back, so its rate rests on the assumed further step, and would be higher if that is quicker.", "Its reaction energy is that of a lower form of the product, to which no way was calculated."]}}, "other_reactions": [{"equation": "Ru(tmm)(CO)₃ → Ru(tmm)(CO)₂* + CO", "doubts": ["Some of these results are doubtful; see the notes after them."], "r²SCAN+rVV10": {"reaction_energy_with_the_by_product_in_the_gas_eV": 0.93}, "notes_on_the_results": {"doubts": ["Its saddle is very loose, or another motion's."]}}]}}, "inhibitor_on_the_clean_surfaces": {"TiN(100)": {"cell": "1.78 nm², 160 atoms before the gas, 3×3 k-points and 540 eV", "doubts": ["Some of these results are doubtful; see the notes after them."], "whole_molecule": {"held_by": "1 bond between its P and the face's N, 3 bonds between its O and the face's Ti and 1 hydrogen bond between its H and the face's N", "shortest_distances_Å": {"its P to the face's N": 1.66, "its O to the face's Ti": 2.1, "its H to the face's N": 2.38}, "its_most_stretched_bond": "P–O, by 16%", "bader_charge_of_the_bound_molecule_e": -0.1, "binding_energy_eV": {"r²SCAN+rVV10": -2.24, "rev-vdW-DF2": -1.81, "optB88-vdW": -2.08, "spread": "0.43 eV (19%)"}, "vibrations": "calculated", "desorption": {"log10_prefactor_per_second_at_250_C": 22.8, "log10_rate_constant_per_second": {"r²SCAN+rVV10": [-3.1, 1.9, 5.2], "rev-vdW-DF2": [2.1, 6.1, 8.8], "optB88-vdW": [-1.1, 3.5, 6.6], "spread": [5.2, 4.2, 3.6]}}}, "fastest_reaction_by_r²SCAN+rVV10_at_250_C": {"equation": "OctPO₃H₂ → C₈H₁₈O₃P* + H*, by O–H scission, with the H going to the face's N", "doubts": ["Some of these results are doubtful; see the notes after them."], "sort": "scission of its O–H bond at the face's N", "bader_charge_of_the_gas's_atoms_at_its_end_e": -0.47, "reaction_energy_eV": {"r²SCAN+rVV10": -3.02, "rev-vdW-DF2": -2.54, "optB88-vdW": -2.87, "spread": "0.48 eV (16%)"}, "vibrations": "calculated", "notes_on_the_results": {"doubts": ["No barrier was found on the path to its product, so its rate is an upper limit.", "On its path the molecule comes near its periodic image, so the values include that contact."]}}, "notes_on_the_results": {"doubts": ["The bound molecule comes within 2.5 Å of its periodic image, so its energy includes that contact.", "The bound molecule's P has become five-fold, by a covalent bond to the face's N. The binding includes that addition, and no barrier to it was searched for."]}}, "SiO₂": {"cell": "2.90 nm², 202 atoms before the gas, 1×1 k-points and 540 eV", "whole_molecule": {"held_by": "2 hydrogen bonds between its O and the face's H and 2 hydrogen bonds between its H and the face's O", "shortest_distances_Å": {"its O to the face's H": 1.68, "its H to the face's O": 1.87}, "bader_charge_of_the_bound_molecule_e": 0.05, "binding_energy_eV": {"r²SCAN+rVV10": -1.79, "rev-vdW-DF2": -1.69, "optB88-vdW": -2.03, "HSE06-D3(BJ)": -1.92, "ωB97M-V": -1.79, "spread": "0.34 eV (19%)"}, "vibrations": "calculated", "desorption": {"log10_prefactor_per_second_at_250_C": 21.3, "log10_rate_constant_per_second": {"r²SCAN+rVV10": [0.9, 7.4], "rev-vdW-DF2": [2.1, 5.8, 8.3], "optB88-vdW": [-1.9, 2.5, 5.5], "HSE06-D3(BJ)": [-0.6, 3.6, 6.4], "ωB97M-V": [1.0, 4.9, 7.5]}}}, "fastest_reaction_by_r²SCAN+rVV10_at_250_C": {"equation": "OH* + OctPO₃H₂ → C₈H₁₈O₃P* + H₂O", "sort": "condensation of its O–H with the face's O–H group", "lengths_at_its_top_Å": {"O–H, parting": 1.23, "Si–O, parting": 1.77, "H–O, forming": 1.17, "Si–O, forming": 1.81}, "reaction_energy_with_the_by_product_in_the_gas_eV": {"r²SCAN+rVV10": -1.22, "rev-vdW-DF2": -1.11, "optB88-vdW": -1.35, "HSE06-D3(BJ)": -1.31, "ωB97M-V": -1.23, "spread": "0.24 eV (20%)"}, "desorption_barrier_of_the_by_product_eV": {"r²SCAN+rVV10": 0.29, "rev-vdW-DF2": 0.12, "optB88-vdW": 0.2, "HSE06-D3(BJ)": 0.09, "ωB97M-V": 0.27, "spread": "0.20 eV (69%)"}, "vibrations": "calculated and estimated", "log10_prefactor_per_second_at_250_C": 11.8}, "other_reactions": [{"equation": "OctPO₃H₂ → C₈H₁₈O₃P* + H*, by O–H scission, opening one of the face's Si–O bonds", "r²SCAN+rVV10": {"reaction_energy_eV": -1.97}, "notes_on_the_results": {"doubts": ["At 250 °C its product mostly falls back.", "A path with a saddle 0.17 eV lower was passed over, for its poorer product or its other stages."]}}]}}, "inhibitor_layers": {"TiN(100)": {"form": "a layer of PC₈H₁₈O₃ from OctPO₃H₂, held by O–Ti bonds (OctPO₃H₂ → PC₈H₁₈O₃* + ½ H₂)", "doubts": ["Some of these results are doubtful; see the notes after them."], "molecules_in_the_cell": 9, "molecules_per_nm2": 5.0, "height_Å": 13.1, "bonds_to_the_face": {"O–Ti": {"for_each_molecule": 2.0, "mean_Å": 2.05}}, "share_of_the_face_hidden_from_above": 1.0, "widest_opening_from_above_Å": 0.3, "widest_opening_with_one_missing_Å": 0.0, "energy_of_adding_the_first_eV": {"r²SCAN+rVV10": -3.73, "rev-vdW-DF2": -3.21, "optB88-vdW": -3.6, "spread": "0.52 eV (14%)"}, "loss_by_heat": {"equation": "4 PC₈H₁₈O₃* → P₂C₁₆H₃₄O₅* + PC₈H₁₉O₃* + PC₈H₁₇O₃* + H₂O*", "doubts": ["An acid's layer on a metal may also decompose by C–H scission, which wasn't searched, and so may go far sooner than this.", "Some of these results are doubtful; see the notes after them."], "reaction_energy_eV": {"r²SCAN+rVV10": 1.47, "rev-vdW-DF2": 1.31, "optB88-vdW": 1.3, "spread": "0.17 eV (12%)"}, "vibrations": "calculated and estimated", "log10_rate_of_crossing_its_top_per_molecule_per_second": {"r²SCAN+rVV10": [-11.4, -6.6, -3.4], "rev-vdW-DF2": [-8.0, -3.9, -1.2], "optB88-vdW": [-7.5, -3.5, -0.8], "spread": [3.9, 3.1, 2.6]}, "notes_on_the_results": {"doubts": ["By r²SCAN+rVV10 at 250 °C its product mostly falls back, so its rate of crossing is an upper limit on its decomposing by this path.", "A stretch of its way has no located saddle, and a higher one may lie there.", "Its saddle is very loose, or another motion's.", "Bonds other than its own changed too, and the energies include that.", "In 4 PC₈H₁₈O₃* → P₂C₁₆H₃₄O₅* + PC₈H₁₉O₃* + PC₈H₁₇O₃* + H₂O* nothing was followed to the gas. Its products lie where the path ended, which may be far above their lowest places. So the molecule may decompose nearly as fast as it crosses that top."]}}, "loss_by_H₂": {"equation": "C₈H₁₈O₃P* + H₂ → OctPO₃H₂ + H*", "doubts": ["Some of these results are doubtful; see the notes after them."], "note": "In r²SCAN+rVV10 its top is crossed far faster than this, and the rate is set by the escape of what leaves.", "reaction_energy_with_the_by_product_adsorbed_eV": {"r²SCAN+rVV10": 1.14, "rev-vdW-DF2": 1.25, "optB88-vdW": 1.29, "spread": "0.15 eV (13%)"}, "reaction_energy_with_the_by_product_in_the_gas_eV": {"r²SCAN+rVV10": 4.43, "rev-vdW-DF2": 4.13, "optB88-vdW": 4.82, "spread": "0.69 eV (16%)"}, "vibrations": "calculated", "log10_rate_per_molecule_per_second": {"r²SCAN+rVV10": [-39.6, -29.4, -22.5], "rev-vdW-DF2": [-35.9, -26.4, -20.0], "optB88-vdW": [-44.2, -33.1, -25.6], "spread": [8.3, 6.7, 5.6]}, "notes_on_the_results": {"doubts": ["Its saddle is very loose, or another motion's."]}}, "notes_on_the_results": {"doubts": ["One more molecule wasn't tried, as the search stops at 20 molecules or 440 atoms, so the layer may not be full.", "The program warned of the cell with 8 molecules (density in vacuum).", "The program warned of the cell with 9 molecules (density in vacuum).", "The program warned of the layer with a hole (density in vacuum)."]}}, "SiO₂": {"form": "a layer of PC₈H₁₈O₃ from OctPO₃H₂, held by O–Si bonds, in place of some of the face's OH (OctPO₃H₂ + OH* → PC₈H₁₈O₃* + H₂O)", "molecules_in_the_cell": 6, "molecules_per_nm2": 4.1, "height_Å": 9.7, "bonds_to_the_face": {"O–Si": {"for_each_molecule": 1.2, "mean_Å": 1.67}}, "share_of_the_face_hidden_from_above": 1.0, "widest_opening_from_above_Å": 0.2, "widest_opening_with_one_missing_Å": 0.7, "energy_of_adding_the_first_eV": {"r²SCAN+rVV10": -1.18, "rev-vdW-DF2": -1.12, "optB88-vdW": -1.49, "HSE06-D3(BJ)": -1.34, "ωB97M-V": -1.28, "spread": "0.37 eV (31%)"}, "loss_by_H₂": {"equation": "C₈H₁₈O₃P* + H₂ → OctPO₃H₂ + H* (one of its paths)", "doubts": ["Some of these results are doubtful; see the notes after them."], "reaction_energy_with_the_by_product_in_the_gas_eV": {"r²SCAN+rVV10": 2.44, "rev-vdW-DF2": 1.98, "optB88-vdW": 2.52, "HSE06-D3(BJ)": 2.2, "ωB97M-V": 2.55, "spread": "0.57 eV (23%)"}, "vibrations": "calculated and estimated", "log10_rate_per_molecule_per_second": {"r²SCAN+rVV10": [-16.8, -11.0, -7.8], "rev-vdW-DF2": [-11.3, -7.8, -5.9], "optB88-vdW": [-17.7, -11.7, -7.7], "HSE06-D3(BJ)": [-13.9, -9.0, -6.6], "ωB97M-V": [-18.1, -12.2, -9.1], "spread": [6.8, 4.4]}, "notes_on_the_results": {"doubts": ["The layer is crowded, in that its weakest molecule gains 0.4 eV less than a lone one in r²SCAN+rVV10. Any one molecule's loss can relieve that, so a fast loss may only thin the layer."]}}}}, "precursor_on_a_full_layer": {"TiN(100)": {"cell": "1.78 nm², with 430 atoms in the slab and its layer, 2×2 k-points and a cutoff of 540 eV", "not_searched": ["The clean face's reaction Ru(tmm)(CO)₃ → C₇H₅O₃Ru* + H*, by C–H scission, with the H going to the face's N wasn't searched here.", "The clean face's reaction Ru(tmm)(CO)₃ → RuC₇H₆O₃*, with new covalent bonds wasn't searched here."], "whole_molecule": {"held_by": "no bond or hydrogen bond, going by distances", "shortest_distances_Å": {"its H to an inhibitor's H": 2.15}, "height_of_its_Ru_above_the_undisturbed_layer's_highest_heavy_atom_Å": 2.2, "bader_charge_of_the_bound_molecule_e": -0.01, "binding_energy_eV": {"r²SCAN+rVV10": -0.51, "rev-vdW-DF2": -0.31, "optB88-vdW": -0.54, "spread": "0.23 eV (45%)"}, "vibrations": "estimated", "desorption": {"log10_rate_constant_per_second": {"r²SCAN+rVV10": [12.8, "at once", "at once"], "rev-vdW-DF2": ["at once", "at once", "at once"], "optB88-vdW": [12.5, "at once", "at once"]}}}}, "SiO₂": {"not_searched": ["The layer leaves no site for addition of the face's O–H to its tmm ligand and its Ru."], "whole_molecule": {"held_by": "no bond or hydrogen bond, going by distances", "shortest_distances_Å": {"its H to an inhibitor's H": 2.28}, "height_of_its_Ru_above_the_undisturbed_layer's_highest_heavy_atom_Å": 0.0, "bader_charge_of_the_bound_molecule_e": -0.01, "binding_energy_eV": {"r²SCAN+rVV10": -0.59, "rev-vdW-DF2": -0.5, "optB88-vdW": -0.78, "HSE06-D3(BJ)": -0.55, "ωB97M-V": -0.66, "spread": "0.28 eV (47%)"}, "vibrations": "estimated", "desorption": {"log10_prefactor_per_second_at_250_C": 17.6, "log10_rate_constant_per_second": {"r²SCAN+rVV10": [11.9, 13.0, "at once"], "rev-vdW-DF2": [12.9, "at once", "at once"], "optB88-vdW": [9.6, 11.1, 12.2], "HSE06-D3(BJ)": [12.3, "at once", "at once"], "ωB97M-V": [11.0, 12.3, 13.1], "spread": [3.3, null, null]}}}}}, "precursor_on_a_layer_with_one_molecule_missing": {"TiN(100)": {"cell": "1.78 nm², with 400 atoms in the slab and its layer, 2×2 k-points and a cutoff of 540 eV", "not_searched": ["The clean face's reaction Ru(tmm)(CO)₃ → C₇H₅O₃Ru* + H*, by C–H scission, with the H going to the face's N wasn't searched here.", "The clean face's reaction Ru(tmm)(CO)₃ → RuC₇H₆O₃*, with new covalent bonds wasn't searched here."], "whole_molecule": {"held_by": "no bond or hydrogen bond, going by distances", "shortest_distances_Å": {"its H to an inhibitor's H": 2.08}, "height_of_its_Ru_above_the_undisturbed_layer's_highest_heavy_atom_Å": 1.9, "bader_charge_of_the_bound_molecule_e": -0.01, "binding_energy_eV": {"r²SCAN+rVV10": -0.55, "rev-vdW-DF2": -0.44, "optB88-vdW": -0.67, "spread": "0.23 eV (42%)"}, "vibrations": "estimated", "desorption": {"log10_rate_constant_per_second": {"r²SCAN+rVV10": [12.4, "at once", "at once"], "rev-vdW-DF2": ["at once", "at once", "at once"], "optB88-vdW": [10.9, 12.2, 13.0]}}}}, "SiO₂": {"whole_molecule": {"held_by": "no bond or hydrogen bond, going by distances", "shortest_distances_Å": {"its C to an inhibitor's H": 2.64}, "height_of_its_Ru_above_the_undisturbed_layer's_highest_heavy_atom_Å": 1.2, "bader_charge_of_the_bound_molecule_e": 0.0, "binding_energy_eV": {"r²SCAN+rVV10": -0.56, "rev-vdW-DF2": -0.52, "optB88-vdW": -0.76, "HSE06-D3(BJ)": -0.54, "ωB97M-V": -0.62, "spread": "0.24 eV (43%)"}, "vibrations": "estimated", "desorption": {"log10_rate_constant_per_second": {"r²SCAN+rVV10": [12.2, "at once", "at once"], "rev-vdW-DF2": [12.7, "at once", "at once"], "optB88-vdW": [9.8, 11.3, 12.3], "HSE06-D3(BJ)": [12.4, "at once", "at once"], "ωB97M-V": [11.5, 12.6, "at once"], "spread": [2.9, null, null]}}}, "other_reactions": [{"equation": "O–H* + Ru(tmm)(CO)₃ → O–Ru(CO)₃(tmm·H)*", "doubts": ["Some of these results are doubtful; see the notes after them."], "r²SCAN+rVV10": {"reaction_energy_eV": 0.82}, "notes_on_the_results": {"doubts": ["At 250 °C its product mostly falls back.", "Its saddle wasn't followed down to the reactants and the products.", "The search met a form of the layer that lies 0.26 eV below the one that it was given, and its energies count from that."]}}], "notes_on_the_results": {"doubts": ["The search met a form of the layer that lies 0.26 eV below the one that it was given, and its energies count from that."]}}}, "comparison": {"about": "These are calculated steps on ideal slabs, and no forecast of whether or where a film grows, even where the methods agree. A rule that we built on such steps called 22 of 50 published cases of selective deposition rightly (44%), where always saying “no selectivity” gets 25. What follows comes from the same states as the rates above. The precursor's uptake is how often an empty site gains it for at least a second. Where the bound molecule stays that long, every collision is assumed to count, less any that a calculated saddle before that state turns back. Otherwise it's the collisions times the chance of its likeliest reaction that leaves its central atom there. It has a range where a product can fall back or carry that atom off, or where the whole molecule, if it ignored its neighbours, would fill most sites but leaves within a second, as the further step that uses that state up takes a second or no time. Where r²SCAN+rVV10 has a by-product leave within that second, its calculated exit is the further step, and gives no range. By our own criterion the inhibitor stays where a lone molecule takes the layer's form within 100 s at 100 Pa, and then can't return to the gas within a second. A form that loses an H to a metal, or an acidic one to a bare metallic nitride's N or a metal's adsorbed O (whose hop to the metal is assumed), stays instead unless it's over 0.2 eV uphill in free energy, with that H adsorbed or gone as H₂ at 0.1 Pa, and always where we lack the H's energy. The layer is then taken to be complete, unless heat removes one of its molecules, or takes one over the top of a scission on a metal (other than a β hydrogen's), within a second, which may only thin it, and the precursor then has no rate. Nor has it where a form that wouldn't last crosses such a top, or loses one of two fragments other than H, sooner than it returns to the gas. Otherwise, where no form stays the surface is taken to be clean, though a few molecules may still break there, and where only another form does, whose layer wasn't calculated, the precursor has no rate. A layer is full by our own cut-off on what a further molecule gains, and a missing molecule's site is as it was before the inhibitor came. Further bonds, cross-links and reactions of a molecule's leftover ligands are left out, and only a few sorts of loss were searched. A form that has given off a by-product is assumed not to return, though on a hydroxylated oxide it might, by taking a neighbouring OH's proton.", "the_inhibitor's_fate": {"TiN(100)": {"note": "These leave out a possible way of decomposing, which wasn't searched.", "r²SCAN+rVV10": ["stays", "stays", "stays"], "rev-vdW-DF2": ["stays", "stays", "stays"], "optB88-vdW": ["stays", "stays", "stays"]}, "SiO₂": {"note": "These leave out its decomposition, which has no calculated rate.", "r²SCAN+rVV10": ["stays", "stays", "stays"], "rev-vdW-DF2": ["stays", "stays", "stays"], "optB88-vdW": ["stays", "stays", "stays"], "ωB97M-V": ["stays", "stays", "stays"]}}, "log10_of_the_precursor's_uptake_on_TiN(100)_over_that_on_SiO₂": {"without the inhibitor": {"r²SCAN+rVV10": [7.6, "6.8 to 8.0", "3.2 to 9.5"], "rev-vdW-DF2": ["5.3 to 7.1", "2.6 to 7.3", "0.3 to 8.0"], "optB88-vdW": [4.2, "1.8 to 5.7", "-0.4 to 6.8"], "spread": [3.4, 5.0, 3.6]}}, "at_250_C": {"the inhibitor": "By r²SCAN+rVV10, on TiN(100) the inhibitor stays, and on SiO₂ it stays. On TiN(100) the layer may decompose far sooner than calculated, by a scission that wasn't searched. On SiO₂ no rate is given for the layer's loss by heat.", "without the inhibitor": "By r²SCAN+rVV10, on TiN(100) the precursor is taken up by reacting (Ru(tmm)(CO)₃ → Ru(tmm)(CO)₂* + CO*), at about 10^3 s⁻¹, or at about 10^4 s⁻¹ if the product of another path (Ru(tmm)(CO)₃ → RuC₇H₆O₃*, with new covalent bonds), which can fall back, is used up at once. On SiO₂ the precursor is taken up by reacting (O–H* + Ru(tmm)(CO)₃ → O–Ru(CO)₃(tmm·H)*), at about 10^-4 s⁻¹. Its calculated uptake is at least tenfold faster on TiN(100) by all 3 methods."}}, "run_times": {"about": "Measured hours of all the calculations that this pair draws on, most of which other records share. A card is a GPU.", "programs": ["dft", "dft", "PET-MAD-S 1.6.0", "dft-python", "simple-dftd3 1.7"], "r²SCAN+rVV10": {"core_hours": 4070.71}, "rev-vdW-DF2": {"core_hours": 255.51}, "optB88-vdW": {"core_hours": 296.14}, "HSE06-D3(BJ)": {"core_hours": 140.16, "card_hours": 0.06}, "ωB97M-V": {"core_hours": 570.24, "card_hours": 0.14}, "searches, and other runs": {"core_hours": 2077.84, "card_hours": 0.41}}}